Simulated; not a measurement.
{"formula": "Ba4PdP", "space_group": "P2/m", "property": "Bader charges", "method": {"name": "r²SCAN+rVV10, with Bader's analysis of the density", "program": "our DFT code", "known_error": "In our tests on over 100 crystals, our DFT code's and VASP's mean charges of an element differed by 0.01 e in the median, and by about 0.3 e at most, in perchlorates, where our DFT code's match a calculation with all the electrons."}, "notes": ["Sites are numbered by element in the order of the structure's list, and are given only where an element's atoms differ by 0.05 e or more.", "A Bader charge is not an oxidation state: in a salt it's usually smaller, and in an alloy it also counts how the atoms share the space.", "Our own script averages the atoms' charges, and gives any maximum of the density on a bond between two like atoms of a non-metal or metalloid to those atoms.", "Electrons between the atoms, as in an electride, count as an atom's unless the density has a maximum there."], "structure": {"cell": {"a": 7.835, "b": 4.586, "c": 8.012, "beta": 90.48}, "sites": [["Ba", "2m", 0.2181, 0, 0.3323], ["Ba", "2n", 0.2214, 0.5, 0.8271], ["Pd", "1a", 0, 0, 0], ["P", "1f", 0, 0.5, 0.5]], "relaxed_in": "r²SCAN+rVV10", "starting_structure": "a calculated one from the Alexandria database"}, "values": {"mean_charges_e": {"Ba": 0.87, "Pd": -1.59, "P": -1.89}, "charges_of_unlike_sites_e": {"Ba1": 0.98, "Ba2": 0.76}, "mean_basin_volumes_Å3": {"Ba": 50.1, "Pd": 44.7, "P": 42.9}}, "ground_state": {"method": "r²SCAN+rVV10", "program": "our DFT code", "energy_above_hull_meV_per_atom": 61, "magnetic_order": "none"}, "run_times": {"this_property": ["Our DFT code, r²SCAN+rVV10 single point with Bader charges (6 atoms, 288 k-points): 12 s on 16 vCPUs (AMD EPYC)."]}}